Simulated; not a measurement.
{"reaction": "[Zn(H₂O)₆]²⁺ + C₆H₁₈N₄ ⇌ [Zn(C₆H₁₈N₄)(H₂O)₂]²⁺ + 4 H₂O", "what": "Binding of C₆H₁₈N₄, to give Zn(II) with 1 × triethylenetetramine, at a net charge of +2", "ligand": {"name": "triethylenetetramine", "as_a_neutral_molecule": "C₆H₁₈N₄", "SMILES_without_its_movable_protons,_and_with_its_donors_numbered": "[NH2:1]CC[NH:2]CC[NH:3]CC[NH2:4]"}, "about": "An equilibrium in water at 25 °C and infinite dilution, of the sort that decides what wet etches, cleans and polishes dissolve and keep in solution. A complex here has one central atom, and is given in its lowest form found, with whatever number of bound waters that has. Ions and ligands are crossed to fill series, so many of these species would really precipitate, polymerise or react further, or form too slowly to be seen, and none of that is considered.", "series": ["Binding of C₆H₁₈N₄, to give M(II) with 1 × triethylenetetramine, at a net charge of +2", "Binding of L, with a charge of 0, to give Zn(II) with 1 × L, at a net charge of +2", "Binding of C₆H₁₈N₄, to give Zn(II) with n × triethylenetetramine, at a net charge of +2"], "method": {"solvent": "There are two models of the water, both inside a continuum. The fuller one gives each solute 12 explicit outer waters, beyond any that are bound to its centre. The other has no outer waters. The continuum has no hydrogen bonds, and hydrates small or highly charged ions too weakly, so without outer waters a reaction that neutralises charge is often too favourable by many powers of ten.", "structures": "The learned potential OrbMol-v2, with a cheap continuum and corrections from DFT, searched the number of bound waters, the donors, the protons' places, the shape and the conformation. The lowest forms were then relaxed in B3LYP-D4 by PySCF, in C-PCM water with SMD's radii, with def2-SVP on H to F, def2-TZVP on heavier atoms (less the main groups' f functions), and diffuse functions on N, chalcogens and halogens. They were ranked by their free energy in ωB97M-V, the main method, less 8 kJ/mol for each bound water, which is our estimate of its gain from outer waters. The lowest was given outer waters, as were any close second and any likely form with one or two more bound waters, which may last only among outer ones. The lowest of those was then taken, by that method and the potential's vibrations, or by DFT's own where those were in doubt. It's used in every method. The model with no outer waters uses the form from which that cluster was begun, which needn't be its own lowest. Except under its clusters, a species is described below as it is with no outer waters.", "outer_waters": "The learned potential searched about 250 arrangements of the outer waters on that form, and B3LYP-D4 relaxed the whole of the likeliest cluster in which the solute keeps its protons and ligands. Its vibrations are from one-sided differences of DFT's forces, less the potential's estimate of their anharmonic error. A solute X has the chemical potential of X(H₂O)₁₂, less that of (H₂O)₁₂ at a twelfth of the liquid's concentration. One minimum so stands for the liquid's many arrangements. Bound waters may come off as it relaxes, which leaves more than 12 outer ones, and those further ones are subtracted at water's own chemical potential. The solute's conformation isn't searched again among the waters, so it may keep an inner hydrogen bond that they would really open. A free ligand, or an ion with only water's ligands, usually has the mean of two or three independent searches. Any CCSD(T) value with outer waters is ωB97M-V's, plus what CCSD(T) changes in the reaction without them, in which each proton is for this counted as H₃O⁺ less H₂O. There is none if a species has another form among the waters.", "free_energies": "All methods share the terms for nuclear motion: a rigid rotor with B3LYP-D4's unscaled harmonic vibrations, from differences of its forces, with Grimme's free-rotor entropy for modes under about 100 cm⁻¹. Small imaginary wavenumbers, which waters' nearly free turns often give, count as real. The terms include the spin's multiplicity and the symmetry number, which for a complex and its clusters is that of its donors on the nearest ideal polyhedron, halved if it's chiral and its ligand isn't. A linear complex has the whole molecule's, if that is larger. Other forms, conformers and orbital degeneracy aren't counted. Solutes are at 1 mol/L, and water is the pure liquid.", "energies": "Final energies are single points by PySCF, in the def2-TZVPD basis with density fitting, in SMD's continuum of water at 25 °C, with SMD18's radii for Br and I and at least 2 Å for each metal. Elements past Kr have def2's scalar-relativistic core potentials, and there is no other relativity, no spin–orbit coupling and no counterpoise correction. The second continuum is C-PCM, with 1.2 times the van der Waals radii (1.32 Å for H, and at least 2.4 Å for metals) and no surface tensions. The values in a vacuum are on the same structures. There most ions with two or more negative charges don't bind their last electrons, which only the basis holds in.", "water": "With outer waters, a water molecule's chemical potential is the step from (H₂O)₁₂ to (H₂O)₁₃, by the means of about 16 searches of each. Without them, it's that of one molecule in the continuum, at 55.34 mol/L.", "properties": "Charges, spins and Wiberg's bond orders are of ωB97M-V's orbitals in SMD, in intrinsic atomic orbitals that are built on the free atoms' Hartree–Fock orbitals. The frontier levels are that calculation's too, where the lowest empty one is often a diffuse state, and the dipole is about the centre of mass.", "tests": "Of 464 species that were searched again with twice the starts, 13 came out over 14 kJ/mol lower with outer waters, which is 2.5 powers of ten in a constant, and 13 as much higher. The largest fall was 25 kJ/mol. Of 925 searches of outer waters on ions that had several, 1 ended over 25 kJ/mol above their middle one, or the lower of two. Such a stray is left out, but wouldn't be noticed in a complex with a ligand, which nearly always has only one. In 189 reactions with no outer waters, ωB97M-V/def2-QZVPPD was 2.9 kJ/mol from the main method on average (4.2% of their free energies' mean size). In 189 reactions with no outer waters, ωB97M-V by Psi4 was 0.9 kJ/mol from the main method on average (1.3% of their free energies' mean size).", "runs": "The runs below include those on rival forms, whose warnings needn't apply to the forms that are used."}, "results": [{"model": "with 12 outer waters", "equation": "[Zn(H₂O)₆]²⁺ + C₆H₁₈N₄ ⇌ [Zn(C₆H₁₈N₄)(H₂O)₂]²⁺ + 4 H₂O", "known_error": "Against 553 binding constants that were measured, or follow from measured constants, ωB97M-V's values with 12 outer waters were 2.5 powers of ten off on average (50% of their mean size), with a mean error of +1.8. The other methods' average misses were: PBE0-D3(BJ) 3.3, r²SCAN-D4 2.9, CCSD(T) 2.5 (on 131). Between like-charged cases that differ only in the ion or the ligand, the 2741 changes were off by 67% of their measured mean size, and 92% of the 1754 of a power of ten or more had the right sign. Within one oxidation state, the 2708 changes were off by 67% of their measured mean size, and 92% of the 1736 of a power of ten or more had the right sign. The check of ωB97M-V, whose marks were 2 powers of ten, 50% and 85%, was missed. For the 80 with a ligand that we class, like this one, as binding by three or more donors, the mean error was +6.2, with a standard deviation of 4.0. For the 78 with this case's charges, the mean error was +2.4, with a standard deviation of 1.8. For the 45 with this ion, the mean error was +2.7, with a standard deviation of 2.1. For the 3 with this ligand, the mean error was +5.8.", "scatter": "Independent searches of one solute's outer waters scatter by about 6 kJ/mol, which here is a standard deviation of about 1.3 in the value.", "log₁₀ K of binding": {"ωB97M-V": 16.8, "PBE0-D3(BJ)": 18.4, "r²SCAN-D4": 14.7}, "agreement": "The 3 methods agree in sign, and span 3.7, or 22% of ωB97M-V's value. They share the structures and the model of the water, whose errors aren't in that spread."}, {"model": "with no outer waters", "equation": "[Zn(H₂O)₆]²⁺ + C₆H₁₈N₄ ⇌ [Zn(C₆H₁₈N₄)(H₂O)₂]²⁺ + 4 H₂O", "known_error": "Against 553 binding constants that were measured, or follow from measured constants, ωB97M-V's values with no outer waters were 9.3 powers of ten off on average (185% of their mean size), with a mean error of +9.3. The other methods' average misses were: PBE0-D3(BJ) 10.0, r²SCAN-D4 10.1, LC-ωPBE-D3(BJ) 10.4, CCSD(T) 9.1 (on 188). Between like-charged cases that differ only in the ion or the ligand, the 2741 changes were off by 121% of their measured mean size, and 93% of the 1754 of a power of ten or more had the right sign. Within one oxidation state, the 2708 changes were off by 120% of their measured mean size, and 93% of the 1736 of a power of ten or more had the right sign. The check of ωB97M-V, whose marks were 2 powers of ten, 50% and 85%, was missed. For the 80 with a ligand that we class, like this one, as binding by three or more donors, the mean error was +16.8, with a standard deviation of 9.9. For the 78 with this case's charges, the mean error was +4.3, with a standard deviation of 3.5. For the 45 with this ion, the mean error was +8.0, with a standard deviation of 5.3. For the 3 with this ligand, the mean error was +14.2.", "log₁₀ K of binding": {"ωB97M-V": 24.7, "PBE0-D3(BJ)": 26.7, "r²SCAN-D4": 23.7, "LC-ωPBE-D3(BJ)": 29.9}, "agreement": "The 4 methods agree in sign, and span 6.2, or 25% of ωB97M-V's value. They share the structures and the model of the water, whose errors aren't in that spread.", "in_another_continuum": {"ωB97M-V in C-PCM": 29.3}}], "free_energy's_parts_kJ_per_mol": {"ωB97M-V energy in a vacuum": -183.0, "ωB97M-V SMD solvation": 88.8, "B3LYP-D4 nuclear motion, with spin and symmetry": -46.6, "total with no outer waters": -140.9, "ωB97M-V change to the model with outer waters": 44.7, "total with 12 outer waters": -96.2}, "species": [{"species": "[Zn(H₂O)₆]²⁺", "spin": "singlet", "coordination_number": 6, "shape": "octahedral", "bonds_to_the_centre": [{"donor": "H₂O", "B3LYP-D4_lengths_Å": [2.12, 2.12, 2.121, 2.125, 2.128, 2.128], "ωB97M-V_bond_orders": [0.11, 0.11, 0.11, 0.11, 0.11, 0.11]}], "ωB97M-V_charges_e": {"Zn": 1.58, "H₂O, on average": 0.07}, "most_positive_proton": {"on": "O", "ωB97M-V_charge_e": 0.436, "B3LYP-D4_bond_length_Å": 0.971}, "ωB97M-V_levels_eV": {"highest filled": -12.048, "lowest empty": 0.319}, "ωB97M-V_dipole_D": 6.14, "ωB97M-V_SMD_solvation_energy_kJ_per_mol": -912.2, "B3LYP-D4_zero_point_energy_kJ_per_mol": 382.4, "B3LYP-D4_symmetric_stretch_of_the_bonds_to_the_centre_cm⁻¹": 347, "symmetry_number": 24, "searched": {"relaxations by the learned potential": 264, "constitutions ranked by DFT": 9, "forms that DFT began to relax": 6}, "other_forms": [{"form": "[Zn(H₂O)₅]²⁺", "spin": "singlet", "shape": "trigonal bipyramidal", "donors": {"H₂O": 5}, "free_energy_above_it_with_no_outer_waters_kJ_per_mol": {"ωB97M-V": 15.4, "PBE0-D3(BJ)": 12.4, "r²SCAN-D4": 18.5, "LC-ωPBE-D3(BJ)": 10.0}}], "its_clusters_with_outer_waters": [{"hydrogen_bonds_given_to_the_outer_waters": 12, "hydrogen_bonds_taken_from_them": 5, "ωB97M-V_charge_on_them_e": 0.56, "B3LYP-D4_bonds_to_the_centre_Å": {"H₂O": [2.102, 2.126, 2.15, 2.161, 2.169, 2.171]}, "ωB97M-V_chemical_potential_less_that_with_no_outer_waters_kJ_per_mol": -14.2}, {"hydrogen_bonds_given_to_the_outer_waters": 12, "hydrogen_bonds_taken_from_them": 5, "ωB97M-V_charge_on_them_e": 0.54, "B3LYP-D4_bonds_to_the_centre_Å": {"H₂O": [2.125, 2.137, 2.139, 2.141, 2.162, 2.184]}, "ωB97M-V_chemical_potential_less_that_with_no_outer_waters_kJ_per_mol": -15.3}, {"hydrogen_bonds_given_to_the_outer_waters": 11, "hydrogen_bonds_taken_from_them": 4, "ωB97M-V_charge_on_them_e": 0.56, "B3LYP-D4_bonds_to_the_centre_Å": {"H₂O": [2.119, 2.123, 2.126, 2.138, 2.162, 2.198]}, "ωB97M-V_chemical_potential_less_that_with_no_outer_waters_kJ_per_mol": -17.9}]}, {"species": "C₆H₁₈N₄", "spin": "singlet", "most_positive_proton": {"on": "N", "ωB97M-V_charge_e": 0.29, "B3LYP-D4_bond_length_Å": 1.02}, "ωB97M-V_most_negative_donor's_charge_e": -0.72, "ωB97M-V_levels_eV": {"highest filled": -8.602, "lowest empty": 1.376}, "ωB97M-V_dipole_D": 4.63, "ωB97M-V_SMD_solvation_energy_kJ_per_mol": -67.5, "B3LYP-D4_zero_point_energy_kJ_per_mol": 678.5, "symmetry_number": 1, "searched": {"relaxations by the learned potential": 220, "constitutions ranked by DFT": 1, "forms that DFT began to relax": 5}, "its_clusters_with_outer_waters": [{"hydrogen_bonds_given_to_the_outer_waters": 1, "hydrogen_bonds_taken_from_them": 4, "ωB97M-V_charge_on_them_e": -0.45, "ωB97M-V_chemical_potential_less_that_with_no_outer_waters_kJ_per_mol": 5.8}, {"hydrogen_bonds_given_to_the_outer_waters": 3, "hydrogen_bonds_taken_from_them": 4, "ωB97M-V_charge_on_them_e": -0.43, "ωB97M-V_chemical_potential_less_that_with_no_outer_waters_kJ_per_mol": 3.6}, {"hydrogen_bonds_given_to_the_outer_waters": 0, "hydrogen_bonds_taken_from_them": 4, "ωB97M-V_charge_on_them_e": -0.45, "ωB97M-V_chemical_potential_less_that_with_no_outer_waters_kJ_per_mol": 2.7}]}, {"species": "[Zn(C₆H₁₈N₄)(H₂O)₂]²⁺", "spin": "singlet", "coordination_number": 6, "shape": "distorted octahedral", "opposite_each_other": ["H₂O and amine N (like atom 1) of C₆H₁₈N₄", "H₂O and amine N (like atom 2) of C₆H₁₈N₄", "amine N (like atom 1) of C₆H₁₈N₄ and amine N (like atom 2) of C₆H₁₈N₄"], "bonds_to_the_centre": [{"donor": "amine N (like atom 1) of C₆H₁₈N₄", "B3LYP-D4_lengths_Å": [2.122, 2.134], "ωB97M-V_bond_orders": [0.16, 0.15]}, {"donor": "amine N (like atom 2) of C₆H₁₈N₄", "B3LYP-D4_lengths_Å": [2.164, 2.177], "ωB97M-V_bond_orders": [0.12, 0.13]}, {"donor": "H₂O", "B3LYP-D4_lengths_Å": [2.252, 2.352], "ωB97M-V_bond_orders": [0.08, 0.06]}], "ωB97M-V_charges_e": {"Zn": 1.5, "C₆H₁₈N₄": 0.4, "H₂O, on average": 0.05}, "most_positive_proton": {"on": "O", "ωB97M-V_charge_e": 0.429, "B3LYP-D4_bond_length_Å": 0.971}, "ωB97M-V_levels_eV": {"highest filled": -9.505, "lowest empty": 0.502}, "ωB97M-V_dipole_D": 5.07, "ωB97M-V_SMD_solvation_energy_kJ_per_mol": -767.7, "B3LYP-D4_zero_point_energy_kJ_per_mol": 824.4, "symmetry_number": 0.5, "searched": {"relaxations by the learned potential": 264, "constitutions ranked by DFT": 32, "forms that DFT began to relax": 9}, "other_forms": [{"form": "[Zn(C₆H₁₈N₄)(H₂O)]²⁺", "spin": "singlet", "shape": "trigonal bipyramidal", "donors": {"amine N (like atom 1) of C₆H₁₈N₄": 2, "amine N (like atom 2) of C₆H₁₈N₄": 2, "H₂O": 1}, "free_energy_above_it_with_no_outer_waters_kJ_per_mol": {"ωB97M-V": -8.1, "PBE0-D3(BJ)": -12.6, "r²SCAN-D4": -8.3, "LC-ωPBE-D3(BJ)": -14.3}}, {"form": "[Zn(C₆H₁₈N₄)]²⁺", "spin": "singlet", "shape": "tetrahedral", "donors": {"amine N (like atom 1) of C₆H₁₈N₄": 2, "amine N (like atom 2) of C₆H₁₈N₄": 2}, "free_energy_above_it_with_no_outer_waters_kJ_per_mol": {"ωB97M-V": 1.6, "PBE0-D3(BJ)": -4.1, "r²SCAN-D4": 3.8, "LC-ωPBE-D3(BJ)": -10.0}}], "B3LYP-D4_harmonic_wavenumbers_cm⁻¹": "27 53 63 79 83 96 126 132 152 166 171 197 208 232 241 265 280 289 340 358 385 392 398 418 443 448 484 499 514 554 601 605 805 832 861 879 899 907 918 950 992 1002 1022 1023 1052 1068 1075 1088 1112 1128 1148 1168 1226 1263 1275 1296 1305 1319 1327 1351 1378 1381 1392 1406 1409 1448 1454 1456 1456 1461 1469 1478 1485 1572 1582 1584 1586 3035 3036 3040 3058 3060 3063 3096 3102 3103 3116 3118 3122 3488 3489 3490 3532 3560 3561 3751 3756 3828 3837", "B3LYP-D4_atoms_Å": "Zn 0.000 0.000 0.000; N 0.226 1.992 -0.730; C 1.437 2.570 -0.109; C 2.519 1.502 0.050; N 2.000 0.336 0.792; C 1.900 0.528 2.258; C 0.677 -0.180 2.843; N -0.516 0.226 2.090; C -1.751 -0.543 2.283; C -2.702 -0.249 1.123; N -2.045 -0.541 -0.173; H 0.331 1.956 -1.747; H -0.586 2.586 -0.548; H 1.838 3.409 -0.699; H 1.150 2.968 0.875; H 2.838 1.147 -0.942; H 3.400 1.943 0.547; H 2.588 -0.475 0.597; H 2.814 0.177 2.763; H 1.813 1.606 2.459; H 0.782 -1.271 2.759; H 0.595 0.061 3.917; H -0.705 1.216 2.269; H -2.246 -0.306 3.240; H -1.490 -1.613 2.298; H -2.968 0.819 1.130; H -3.631 -0.827 1.244; H -2.535 -0.067 -0.934; H -2.097 -1.541 -0.378; O 0.600 -0.761 -2.033; O 0.364 -2.303 0.306; H 0.016 -0.457 -2.747; H 1.485 -0.457 -2.291; H 1.072 -2.547 0.923; H 0.690 -2.577 -0.566", "forms_compared_with_outer_waters": {"about": "Each is from its own search, and as DFT left it. Their free energies are by ωB97M-V and the learned potential's vibrations, and are unsure by about 10 kJ/mol. ", "forms": [{"form": "[Zn(C₆H₁₈N₄)(H₂O)₂]²⁺", "spin": "singlet", "shape": "octahedral", "donors": {"amine N (like atom 1) of C₆H₁₈N₄": 2, "amine N (like atom 2) of C₆H₁₈N₄": 2, "H₂O": 2}, "free_energy_kJ_per_mol": 0}, {"form": "[Zn(C₆H₁₈N₄)(H₂O)]²⁺", "spin": "singlet", "shape": "trigonal bipyramidal", "donors": {"amine N (like atom 1) of C₆H₁₈N₄": 2, "amine N (like atom 2) of C₆H₁₈N₄": 2, "H₂O": 1}, "free_energy_kJ_per_mol": 3}]}, "its_clusters_with_outer_waters": [{"hydrogen_bonds_given_to_the_outer_waters": 7, "hydrogen_bonds_taken_from_them": 2, "ωB97M-V_charge_on_them_e": 0.21, "B3LYP-D4_bonds_to_the_centre_Å": {"amine N (like atom 1) of C₆H₁₈N₄": [2.122, 2.141], "amine N (like atom 2) of C₆H₁₈N₄": [2.163, 2.186], "H₂O": [2.171, 2.428]}, "ωB97M-V_chemical_potential_less_that_with_no_outer_waters_kJ_per_mol": -3.2}], "the_first_cluster's_B3LYP-D4_atoms_Å": "Zn 0.000 0.000 0.000; N 0.278 2.076 -0.444; C 1.463 2.556 0.294; C 2.526 1.460 0.382; N 1.958 0.224 0.947; C 1.769 0.239 2.415; C 0.526 -0.550 2.831; N -0.624 -0.058 2.070; C -1.861 -0.843 2.113; C -2.762 -0.409 0.955; N -2.037 -0.495 -0.330; H 0.420 2.173 -1.451; H -0.544 2.639 -0.215; H 1.901 3.452 -0.173; H 1.135 2.843 1.303; H 2.897 1.223 -0.627; H 3.381 1.828 0.975; H 2.551 -0.569 0.701; H 2.658 -0.162 2.928; H 1.649 1.282 2.741; H 0.657 -1.620 2.608; H 0.382 -0.454 3.922; H -0.835 0.911 2.341; H -2.401 -0.720 3.069; H -1.603 -1.907 2.012; H -3.065 0.638 1.102; H -3.677 -1.022 0.947; H -2.454 0.133 -1.024; H -2.100 -1.441 -0.710; O 0.577 -0.518 -2.028; O 0.390 -2.392 0.132; H 0.418 0.189 -2.698; H 1.454 -0.939 -2.196; H 1.340 -2.549 0.356; H 0.333 -2.653 -0.800; O -1.520 2.811 2.566; H -1.875 2.983 1.664; H -0.730 3.368 2.626; O -1.353 -4.399 0.625; H -0.733 -3.629 0.673; H -1.651 -4.572 1.531; O -0.457 1.296 -3.753; H -0.868 0.662 -4.398; H -0.014 1.976 -4.281; O 3.109 -2.586 0.375; H 3.545 -3.427 0.579; H 3.172 -2.481 -0.606; O -1.728 -0.633 -5.170; H -1.349 -0.938 -6.008; H -1.561 -1.365 -4.525; O -1.078 -2.428 -3.201; H -0.579 -1.743 -2.699; H -1.769 -2.772 -2.587; O 1.109 -4.138 -2.922; H 0.896 -4.756 -2.184; H 0.282 -3.623 -3.073; O 2.773 -2.124 -2.290; H 2.228 -2.916 -2.562; H 3.466 -2.027 -2.961; O -2.618 3.313 0.058; H -2.659 2.800 -0.786; H -2.636 4.245 -0.204; O -2.910 -3.560 -1.488; H -2.460 -3.868 -0.666; H -3.701 -3.087 -1.189; O -2.696 1.791 -2.210; H -3.420 1.984 -2.823; H -1.889 1.714 -2.772; O 0.428 -5.918 -0.887; H 1.178 -6.168 -0.327; H -0.207 -5.474 -0.279"}], "run_times": ["a search by a learned potential (OrbMol-v2, with a cheap continuum), with single points by B3LYP-D4 in C-PCM water in PySCF, 2 runs (3 to 22 atoms): 18 to 226 s each on 8 vCPUs (AMD EPYC).", "relaxation of the likeliest forms by B3LYP-D4 in C-PCM water, in PySCF, 2 runs (19 to 28 atoms): 279 to 412 s each on 8 vCPUs (AMD EPYC).", "a search by a learned potential (OrbMol-v2, with a cheap continuum), with single points and forces by B3LYP-D4 in C-PCM water in PySCF (19 atoms): 164 s on 8 vCPUs (AMD EPYC).", "relaxation of the likeliest forms by B3LYP-D4 in C-PCM water, in PySCF (3 atoms): 17 s on 4 vCPUs (AMD EPYC).", "vibrations by B3LYP-D4 in C-PCM water, in PySCF (3 atoms): 5 s on 4 vCPUs (AMD EPYC).", "def2-TZVPD single points in PySCF, in four functionals in SMD water, and in ωB97M-V also in C-PCM and a vacuum, 9 runs (3 to 29 atoms): 11 to 1,012 s each on 4 vCPUs (AMD EPYC, Intel Xeon).", "vibrations by B3LYP-D4 in C-PCM water, in PySCF, 6 runs (16 to 35 atoms): 155 to 1,750 s each on 16 vCPUs (AMD EPYC, Intel Xeon).", "a search of outer waters by a learned potential (OrbMol-v2, with a cheap continuum), 8 runs (55 to 71 atoms): 774 to 1,874 s each on 32 vCPUs (AMD EPYC).", "relaxation with outer waters by B3LYP-D4 in C-PCM water, in PySCF, 6 runs (55 to 64 atoms): 706 to 984 s each on 16 vCPUs (AMD EPYC, Intel Xeon).", "vibrations with outer waters by B3LYP-D4 in C-PCM water, in PySCF, 19 runs (55 to 71 atoms): 1,701 to 3,688 s each on 32 vCPUs (AMD EPYC, Intel Xeon).", "def2-TZVPD single points in PySCF, in three functionals in SMD water, 3 runs (55 atoms): 1,024 to 1,275 s each on 16 vCPUs (AMD EPYC, Intel Xeon).", "a search by a learned potential (OrbMol-v2, with a cheap continuum), with single points by B3LYP-D4 in C-PCM water in PySCF (28 atoms): 224 s on 16 vCPUs (AMD EPYC).", "def2-TZVPD single points in PySCF, in three functionals in SMD water, 5 runs (64 to 71 atoms): 845 to 1,338 s each on 32 vCPUs (AMD EPYC, Intel Xeon).", "a search by a learned potential (OrbMol-v2, with a cheap continuum), with single points and forces by B3LYP-D4 in C-PCM water in PySCF (44 atoms): 808 s on 16 vCPUs (Intel Xeon).", "relaxation of the likeliest forms by B3LYP-D4 in C-PCM water, in PySCF (35 atoms): 1,242 s on 16 vCPUs (AMD EPYC).", "def2-TZVPD single points in PySCF, in four functionals in SMD water, and in ωB97M-V also in C-PCM and a vacuum, 3 runs (32 to 35 atoms): 693 to 1,029 s each on 8 vCPUs (AMD EPYC, Intel Xeon).", "relaxation with outer waters by B3LYP-D4 in C-PCM water, in PySCF, 2 runs (68 to 71 atoms): 943 to 1,035 s each on 32 vCPUs (AMD EPYC, Intel Xeon)."]}